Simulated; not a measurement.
{"formula": "Fr2NaAmBr6", "space_group": "Fm-3m", "property": "magnetic ground state among collinear orders", "method": {"name": "r²SCAN+rVV10", "program": "dft", "known_error": "On compounds of Ce, Yb and the actinides in our tests, it told rightly whether a magnet has a net moment or is an antiferromagnet in 29 of 41, and gave moments to 30 of 43 that have no magnetic order."}, "notes": ["The moments are spins alone, and a site's is that within a sphere whose radius is about 0.4 of its atom's shortest bond.", "The values with spin–orbit coupling rest on a further run, with no atom moved and the spins started along c. All the others leave it out.", "Nearly all the compounds of Am and Fr from which the hull is built are copies of like elements' compounds, so a missing competing phase is likelier than usual.", "A partly filled 5f shell has several states in r²SCAN, and a calculation can end in one that is up to 0.1 eV per atom above the lowest, with another gap and another ranking of the magnetic orders. In our tests against measurement, r²SCAN bound trivalent americium too weakly, by about 0.8 eV for each Am atom, and tetravalent by 0.4. So it can make americium divalent where it really isn't.", "The moments on americium are the spins alone, without the orbital moment. In trivalent americium, the usual kind, the orbital moment cancels the spin, so americium may really have no moment.", "r²SCAN puts the filled 5f levels of americium too high and the empty ones too low, so the real gap may be much wider than r²SCAN's, as it was by 1.5 to 2 eV in our tests of three dioxides.", "With spin–orbit coupling a gap in r²SCAN+rVV10 is usually too narrow, so it needn't be nearer the real one than the gap without."], "caution": "Some of these results are doubtful; see the notes after them.", "structure": {"cell": {"a": 11.372}, "sites": [["Fr", "8c", 0.25, 0.25, 0.25], ["Na", "4a", 0, 0, 0], ["Am", "4b", 0.5, 0.5, 0.5], ["Br", "24e", 0.2505, 0, 0]], "relaxed_in": "r²SCAN+rVV10", "starting_structure": "a guess, made by putting other elements into another crystal's structure, with its cell estimated from like compounds, by learned potentials and a fit to DFT's volumes"}, "values": {"magnetic_order": "ferromagnetic", "kind_of_order_is_decided_in_this_method": false, "net_moment_μB_per_formula_unit": 6.0, "magnetisation_T": 0.19, "site_moments_μB": {"Am": 5.83}, "with_spin_orbit": {"sizes_of_spin_moments_μB": {"Am": 5.63}, "net_spin_moment_μB_per_formula_unit": 5.84}, "without_it_on_the_same_k_points": {"sizes_of_spin_moments_μB": {"Am": 5.83}, "net_spin_moment_μB_per_formula_unit": 6.0}, "list_of_orders_from_another_structure_or_filling": [{"order": "parallel spins", "energy_meV_per_magnetic_atom": 0}, {"order": "spins opposed in 1/3 of the Am–Am pairs at 8.00 Å", "energy_meV_per_magnetic_atom": 0.3}, {"order": "spins opposed in all of the Am–Am pairs at 8.00 Å", "energy_meV_per_magnetic_atom": 1.2}]}, "ground_state": {"method": "r²SCAN+rVV10", "program": "dft", "energy_above_hull_meV_per_atom": 0}, "notes_on_the_results": {"notes": ["By their coarse meshes of k-points, the list's energies can be several meV off.", "The runs in the list of orders had another structure, spin state or filling of the orbitals than the ground state, so their energies don't measure the coupling of its spins.", "The magnetic order is undecided, since the lowest states are too close to rank with confidence. One of them has opposed spins and no net moment, and the values are for another. The spins lie 8.0 Å or more apart and hardly couple, so they would be paramagnetic at all but the lowest temperatures.", "This is the lowest state found from ten collinear starts. The list's distances and energies, per Am, are from rougher runs with fewer k-points, on one structure close to the final one. With the two compared states relaxed and with the full k-points, the best other state lies 0.3 meV per Am higher. In the rougher runs, an opposed order at +1.2 meV per Am has a gap in r²SCAN+rVV10 that is 0.14 eV wider than parallel spins'.", "Parallel spins gain 207 meV per Am on leaving the crystal's symmetry, under which the electrons share a degenerate level's orbitals equally. That comes from filling some of those orbitals rather than others, together with the distortion, and mostly from the filling if the atoms hardly move.", "Spin–orbit coupling, which the search of orders leaves out, splits an f shell's levels by itself, so the real crystal may gain nothing by distorting.", "A distortion to a lower symmetry strains the crystal by up to 1.0% and shifts atoms by up to 0.02 Å, which is averaged out in the structure that is given."]}}